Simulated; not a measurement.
{"formula": "RbSnF3", "space_group": "P2_1/c", "property": "electric field gradients and quadrupole couplings", "method": {"name": "r²SCAN", "program": "dft", "known_error": "In our tests on 74 crystals, 83 quadrupole couplings of various elements lay typically 10% from the measured ones, and within 25% four times in five, though small ones can be far off."}, "notes": ["The gradients are for atoms at rest. Vzz is the tensor's principal value of largest size. A coupling is the size of eQVzz/h, for the isotope's tabulated quadrupole moment Q (Stone, IAEA, INDC(NDS)-0833, 2021). A site's number counts its element's sites in the structure's order.", "Spin–orbit coupling is left out, which can move the gradients at and beside Sn. In our tests it moved some heavy elements' by next to nothing, and Bi's in Bi₂Se₃ by over half.", "The remaining notes are on the crystal's structure and ground state.", "The gap of a halide in r²SCAN is typically 25 to 35% too narrow, by our tests."], "caution": "Some of these results are doubtful; see the notes after them.", "structure": {"cell": {"a": 8.167, "b": 13.657, "c": 14.842, "beta": 97.84}, "sites": [["Rb", "4e", 0.0006, 0.2329, 0.2499], ["Rb", "4e", 0.0729, 0.0124, 0.6294], ["Rb", "4e", 0.4375, 0.0204, 0.369], ["Rb", "4e", 0.4924, 0.7382, 0.7465], ["Sn", "4e", 0.1772, 0.5147, 0.6373], ["Sn", "4e", 0.2379, 0.2527, -0.0006], ["Sn", "4e", 0.268, 0.7288, 0.9846], ["Sn", "4e", 0.3215, 0.5019, 0.3665], ["F", "4e", 0.018, 0.2033, 0.5594], ["F", "4e", 0.0564, 0.5455, 0.3231], ["F", "4e", 0.1638, 0.1389, 0.409], ["F", "4e", 0.1776, 0.5851, 0.7605], ["F", "4e", 0.1964, 0.7487, 0.108], ["F", "4e", 0.2364, 0.1182, 0.7915], ["F", "4e", 0.2617, 0.5805, 1.0004], ["F", "4e", 0.2633, 0.1118, 0.2029], ["F", "4e", 0.3283, 0.5823, 0.2502], ["F", "4e", 0.3509, 0.1477, 0.5899], ["F", "4e", 0.4448, 0.5526, 0.6765], ["F", "4e", 0.4864, 0.2146, 0.4363]], "relaxed_in": "r²SCAN", "starting_structure": "a measured one from the Crystallography Open Database"}, "values": {"sites": {"Rb1": {"Vzz_1e21_V_per_m2": -3.97, "asymmetry": 0.65, "Vzz_axis": "at 26° to its shortest bond (to F)", "isotope": "87Rb", "quadrupole_coupling_size_MHz": 12.8, "highest_NQR_line_MHz": 6.84}, "Rb2": {"Vzz_1e21_V_per_m2": 0.86, "asymmetry": 0.84, "Vzz_axis": "at 70° to its shortest bond (to F)", "isotope": "87Rb", "quadrupole_coupling_size_MHz": 2.76, "highest_NQR_line_MHz": 1.54}, "Rb3": {"Vzz_1e21_V_per_m2": 1.22, "asymmetry": 0.46, "Vzz_axis": "at 65° to its shortest bond (to F)", "isotope": "87Rb", "quadrupole_coupling_size_MHz": 3.93, "highest_NQR_line_MHz": 2.03}, "Rb4": {"Vzz_1e21_V_per_m2": 5.38, "asymmetry": 0.53, "Vzz_axis": "at 82° to its shortest bond (to F)", "isotope": "87Rb", "quadrupole_coupling_size_MHz": 17.4, "highest_NQR_line_MHz": 9.07}, "Sn1": {"Vzz_1e21_V_per_m2": -24.7, "asymmetry": 0.11}, "Sn2": {"Vzz_1e21_V_per_m2": -26.1, "asymmetry": 0.25}, "Sn3": {"Vzz_1e21_V_per_m2": -27.2, "asymmetry": 0.24}, "Sn4": {"Vzz_1e21_V_per_m2": -25.4, "asymmetry": 0.17}, "F1": {"Vzz_1e21_V_per_m2": 6.64, "asymmetry": 0.39}, "F2": {"Vzz_1e21_V_per_m2": 6.29, "asymmetry": 0.39}, "F3": {"Vzz_1e21_V_per_m2": 8.37, "asymmetry": 0.16}, "F4": {"Vzz_1e21_V_per_m2": 8.18, "asymmetry": 0.16}, "F5": {"Vzz_1e21_V_per_m2": 8.89, "asymmetry": 0.08}, "F6": {"Vzz_1e21_V_per_m2": 8.2, "asymmetry": 0.2}, "F7": {"Vzz_1e21_V_per_m2": 7.89, "asymmetry": 0.08}, "F8": {"Vzz_1e21_V_per_m2": 8.15, "asymmetry": 0.22}, "F9": {"Vzz_1e21_V_per_m2": 7.83, "asymmetry": 0.29}, "F10": {"Vzz_1e21_V_per_m2": 8.17, "asymmetry": 0.16}, "F11": {"Vzz_1e21_V_per_m2": 6.83, "asymmetry": 0.34}, "F12": {"Vzz_1e21_V_per_m2": 5.85, "asymmetry": 0.47}}}, "ground_state": {"method": "r²SCAN", "program": "dft", "energy_above_hull_meV_per_atom": 0, "magnetic_order": "none"}, "notes_on_the_results": {"notes": ["Where the asymmetry is near 1, Vzz's sign and axis say little."]}, "run_times": {"this_property": ["r²SCAN single point with electric field gradients (80 atoms, 36 k-points): 61 s on 16 vCPUs (AMD EPYC)."]}}